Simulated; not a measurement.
{"formula": "Tb5Au2Sb", "space_group": "I4/mcm", "property": "electron–phonon coupling and superconductivity", "method": {"name": "An attempt at harmonic phonons and their coupling to the electrons by linear response in r²SCAN, without spin–orbit coupling, and then at the isotropic Eliashberg equations, with an assumed μ* of 0.13, the conventional value (arXiv:cond-mat/9604124), which we take at the phonons' root mean square energy", "program": "our DFT code"}, "notes": ["Our DFT code relaxed the crystal again in r²SCAN, where its volume is the same. Linear response gave its harmonic phonons and their coupling to the electrons, on a mesh that stands for a supercell 11 Å wide. The electrons' smearing of 0.4 eV, with which the phonons were calculated, can hide a weak charge-density wave. For the sums over the Fermi surface, the phonons and their coupling were interpolated onto a much denser mesh.", "The 4f moments of Tb, which would break the pairs and could remove any transition, are left out. Spin–orbit coupling is left out, which may matter with Au.", "The remaining notes are on the crystal's structure and ground state.", "Tb is calculated as trivalent, with its 4f electrons held in the core, so their moment and levels are left out. Its PAW file is pslibrary's, regenerated with an added f projector that was set by agreement with VASP.", "The ground state's values with spin–orbit coupling are our DFT code's without it, plus the changes that VASP finds in r²SCAN, since our DFT code can't add it with our PAW files that hold 4f electrons in the core."], "caution": "Some of these results are doubtful; see the notes after them.", "structure": {"cell": {"a": 8.084, "c": 13.001}, "sites": [["Tb", "4c", 0, 0, 0], ["Tb", "16l", 0.1556, 0.6556, 0.1421], ["Au", "8h", 0.3633, 0.8633, 0], ["Sb", "4a", 0, 0, 0.25]], "relaxed_in": "r²SCAN", "starting_structure": "a calculated one from the Materials Project"}, "values": {"electron_phonon_coupling_lambda": null, "superconducting_temperature_without_4f_moments_K": null}, "ground_state": {"method": "r²SCAN", "program": "our DFT code", "energy_above_hull_meV_per_atom": 12, "magnetic_order_without_4f_moments": "none"}, "notes_on_the_results": {"notes": ["No value is given. Its Fermi surface has features that are too fine for the mesh. There were 2 runs, in which the phonons' mesh, the k-points and the Fermi surface's mesh stood for supercells of the following widths. At 11, 34 and 91 Å, the Fermi surface wasn't well resolved, and λ was 0.42. At 11, 34 and 137 Å, the same happened. No larger mesh was tried, by our limits on a calculation's memory and time.", "The run's numbers follow all the same. They may be far off.", "Coupling: λ = 0.42, with 0.77 states per eV per atom at r²SCAN's Fermi level. The phonons that couple have a logarithmic mean of 7.9 meV and a root mean square of 9.3 meV, so λ⟨ω²⟩ = 36 meV². That product goes inversely as the mass of the atoms that move, so it weighs light atoms most, and compares the strength of scattering only between crystals of like masses. The highest phonon is 16.1 meV.", "Phonons under 8.6 meV give half of λ. By wavevector, the 47% of the zone that couples most strongly gives half. The three lowest of the 48 branches give 17%. By the atoms that move, Tb gives 0.26, Au gives 0.12 and Sb gives 0.03.", "Transition: the isotropic Eliashberg equations give 0.19 K with an assumed repulsion of μ* = 0.13 at the phonons' root mean square energy, 0.43 K with 0.10 and none down to 0.1 K with 0.16. McMillan's formula gives 0.22 K, and Allen and Dynes's 0.23 K.", "The anisotropic equations, which let the gap vary over the Fermi surface as it can in a clean crystal, and follow the density of states away from the Fermi level, give 0.19 K. At a quarter of that temperature, the middle 90% of the states at the Fermi level have gaps of 0.023 to 0.034 meV, a spread of 38% of their mean. With a transition under 1 K, that spread is unsure, and isn't among the values.", "The coupling makes the electrons 1 + λ = 1.42 times as heavy, and with that their heat capacity over the temperature is γ = 20.54 mJ/(mol K²) per formula unit. The bands alone give a plasma energy of E = 2.3 eV and a Fermi speed of v = 0.27 × 10⁶ m/s, in the mean over directions. Without defects, the London penetration depth is then ħc√(1 + λ)/E = 101 nm. Mitrović's fit gives a superconducting gap of Δ = 0.0292 meV for the isotropic transition, and so a coherence length of ħv/(πΔ(1 + λ)) = 1350 nm.", "With an eighth of the points on the mesh for the Fermi surface, λ comes out within 1%, and the transition within 0.1 K. The density of states on the mesh for the Fermi surface is 10% below the converged one, so λ is probably about as much too low. The figure that is given for the states at the Fermi level is the converged one, and not the mesh's. These numbers are from the run at 11, 34 and 137 Å. At q = (0.5, 0, 0.5) in the reciprocal axes of the cell that is given, where a distortion would double the primitive cell, the phonons are merely interpolated, so an instability there could be missed."], "on_the_method": {"known_error": "In our tests on 39 superconductors it gave 0.3 to 5.5 times the measured transition temperature, and typically 1.3 times, on 20 its λ was typically 1.5 times the value inferred from experiment, and a few metals that hardly superconduct, or don't, got transitions of up to 12 K, but no crystal in those tests has 4f moments. Those runs had passed the checks that this one failed."}}, "run_times": {"this_property": ["Our DFT code, r²SCAN single point, 2 runs (16 atoms): 18 s (3×3×3 k-mesh) and 26 s (200 k-points) on 4 vCPUs (Intel Xeon).", "Our DFT code, r²SCAN relaxation (16 atoms, 5×5×5 k-mesh, 2 steps): 16 s on 16 vCPUs (Intel Xeon).", "Our DFT code, r²SCAN DFPT electron–phonon coupling with its ground state, Boltzmann resistivity and Eliashberg equations, 2 runs (16 atoms, 108 k-points, 4-point q-mesh): 51 min (2,048-point fine k- and q-mesh) and 53 min (6,912-point fine k- and q-mesh) on 60 vCPUs (AMD EPYC).", "Together these used 105 vCPU-hours."]}}